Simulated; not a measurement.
{"formula": "TiN", "space_group": "Fm-3m", "property": "lattice thermal conductivity", "of": {"temperature_K": 300}, "method": {"name": "the phonons' Boltzmann equation with three-phonon, four-phonon and isotope scattering but none by electrons, and wave-like tunnelling between branches, on forces from r²SCAN", "program": "The DFT code, phono3py 4.13 and FourPhonon 1.3, with our own scripts for the force constants", "known_error": "In our test on six metals, against the lattice's part in published calculations that have the electrons' scattering, three came within 15% and three were about 2 to 4 times too high, and four carbides and nitrides that we checked for their high values were 4 to 9 times too high."}, "notes": ["The conductivity is a mean over directions, for the perfect lattice as it is at 0 K, whether or not that survives to this temperature.", "The force constants were fitted to the forces in 72 randomly displaced supercells, without the long-range forces of Born charges, which need a gap.", "In r²SCAN the crystal has no gap, or one of under 0.1 eV. Heat that electrons carry, which is most of a good metal's, is left out, and so is their scattering of phonons. In our test, InAs, InSb and black phosphorus, whose calculated gaps are under 0.1 eV, came within 13% of their measured conductivities. Cu, TiC and θ-TaN came within 15% of the lattice's part in published calculations that have that scattering, but W was 4 times as high. Al was about 2 to 3.5 times as high as published even without it.", "The strongest bonds set the cubic forces' share, which says little of a loosely held atom.", "The carriers' medians are weighted by the heat that each mode carries, and that of the free path needn't be the product of the other two. These medians follow whichever modes still carry the heat, so more scattering can raise them.", "Branches are counted from the lowest at each wavevector.", "The phonons' mesh has 9,261 wavevectors, and a listed mode's share of the heat is that of all its equivalent wavevectors together. The modes nearest Γ also stand for the longer waves that the mesh misses, so their shares, and those of the lowest frequencies, depend on the mesh. The four-phonon rates are sampled at random, so the lifetime and share of a mode that is scattered mostly that way can be far off.", "The grains' walls are taken to scatter every phonon.", "The heat capacity and the diffusivity too are the vibrations' alone.", "The supercells' electrons are smeared by 0.2 eV, which weakens any anomaly that comes from the Fermi surface.", "Wavevectors q are in the reciprocal axes of the conventional cell."], "caution": "Some of these results are doubtful; see the notes after them.", "values": {"conductivity_W_per_m_K": 90, "isotopically_pure_conductivity_W_per_m_K": 130, "conductivity_in_100_nm_grains_W_per_m_K": 31, "lattice_thermal_diffusivity_mm2_per_s": 28, "isochoric_heat_capacity_MJ_per_m3_K": 3.22, "heat_carriers": {"median_free_path_nm": 270, "median_speed_km_per_s": 4.8, "median_lifetime_ps": 51, "percent_of_heat_capacity_that_carries_half_the_heat": 1.4}, "frequency_below_which_heat_is_carried_cm-1": {"50%": 165, "90%": 214}, "percent_of_heat_by_frequency_cm-1": {"0 to 75": 12, "75 to 100": 3, "100 to 125": 5, "125 to 150": 14, "150 to 175": 25, "175 to 200": 20, "200 to 225": 16, "over 225": 5}, "percent_of_heat_by_branch": {"1": 34, "2": 35, "3": 31, "4": 0, "5": 0, "6": 0}, "modes_that_carry_the_most_heat": [{"branch": 3, "at": "q = (1/21, 1/21, 1/21)", "equivalent_wavevectors": 8, "frequency_cm-1": 59, "speed_km_per_s": 9.1, "lifetime_ps": 190, "percent_of_heat": 5.9}, {"branch": 3, "at": "q = (1/7, 1/7, 1/21)", "equivalent_wavevectors": 24, "frequency_cm-1": 151, "speed_km_per_s": 9.1, "lifetime_ps": 71, "percent_of_heat": 4.1}, {"branch": 3, "at": "q = (4/21, 2/21, 2/21)", "equivalent_wavevectors": 24, "frequency_cm-1": 169, "speed_km_per_s": 8.8, "lifetime_ps": 71, "percent_of_heat": 3.8}, {"branch": 2, "at": "q = (1/3, 5/21, 1/21)", "equivalent_wavevectors": 48, "frequency_cm-1": 175, "speed_km_per_s": 4.6, "lifetime_ps": 100, "percent_of_heat": 2.8}, {"branch": 1, "at": "q = (2/7, 4/21, 0)", "equivalent_wavevectors": 24, "frequency_cm-1": 148, "speed_km_per_s": 5.0, "lifetime_ps": 150, "percent_of_heat": 2.6}, {"branch": 1, "at": "q = (1/3, 1/7, 1/21)", "equivalent_wavevectors": 48, "frequency_cm-1": 156, "speed_km_per_s": 4.7, "lifetime_ps": 88, "percent_of_heat": 2.5}, {"branch": 3, "at": "q = (4/21, 2/21, 0)", "equivalent_wavevectors": 24, "frequency_cm-1": 155, "speed_km_per_s": 8.6, "lifetime_ps": 48, "percent_of_heat": 2.4}, {"branch": 3, "at": "q = (5/21, 1/7, 1/21)", "equivalent_wavevectors": 48, "frequency_cm-1": 200, "speed_km_per_s": 8.0, "lifetime_ps": 26, "percent_of_heat": 2.3}], "heat_capacity_weighted_anharmonic_linewidth_percent_of_frequency": 1.3, "cubic_forces_at_classical_thermal_displacements_percent_of_harmonic": 13, "four_phonon_percent_of_heat_carrying_phonons_scattering": 21, "tunnelling_percent_of_conductivity": 0}, "measured": ["Measured: thermal conductivity 29 W/(m K).", "Measured: thermal conductivity 28.9 W/(m K) (293 K).", "Measured: thermal conductivity 29.3 W/(m K)."], "structure": {"cell": {"a": 4.232}, "sites": [["Ti", "4a", 0, 0, 0], ["N", "4b", 0.5, 0.5, 0.5]], "relaxed_in": "r²SCAN", "starting_structure": "a measured one from the Crystallography Open Database"}, "ground_state": {"method": "r²SCAN", "program": "dft", "energy_above_hull_meV_per_atom": 0, "magnetic_order": "none"}, "notes_on_the_results": {"notes": ["Its phonons live so long that scattering by electrons, which is left out, may well dominate. So the conductivity may be several times too high, and fall too fast with temperature.", "The conductivity would be 32% higher without four-phonon scattering, and unchanged in the relaxation-time approximation.", "Our own correction for the longest sound waves, which phono3py's mesh samples poorly, gives 5% of the conductivity.", "A separate calculation of its harmonic spectrum, by frozen waves, found no imaginary mode at its own wavevectors."]}, "run_times": {"this_property": ["Drawing of randomly displaced supercells: 1 s on 4 vCPUs (AMD EPYC).", "r²SCAN single point, 58 runs: from 8 s (30 atoms, 50 k-points) to 39 s (30 atoms, 140 k-points) on 16 vCPUs, summing to 18 min.", "r²SCAN single point, 18 runs: from 30 s (18 atoms, 90 k-points) to 49 s (20 atoms, 80 k-points) on 4 vCPUs, summing to 12 min.", "phono3py and FourPhonon, phonon Boltzmann transport with three-phonon scattering and randomly sampled four-phonon processes, after a fit of force constants to given forces (2 atoms, 9,261 three-phonon q-points): 84 s on 16 vCPUs (Intel Xeon).", "Together these used 6.0 vCPU-hours."]}}